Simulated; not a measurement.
{"formula": "CoAuSe2", "space_group": "P6_3/mmc", "property": "optical response and colour of a metal", "method": {"name": "r²SCAN", "program": "dft", "known_error": "In our tests on 21 metals, its reflectance near 633 nm missed the measured one by 4 percentage points in the median, but by 19 to 28 in copper, TiN and AuAl₂, and in an earlier test by 38 in VN."}, "notes": ["The spectrum is that of independent particles, without local fields or spin–orbit coupling. The free electrons' damping isn't calculated, but taken as 0.1 eV. The transitions between bands are smeared by 0.1 eV, and their lifetimes, which would smooth peaks and dips, are left out.", "A reflectance is a flat surface's at normal incidence, and the colour is that of its mirror reflection in daylight. They and ε are means over polarisations. The film is free-standing and has that mean ε, and the sunlight is AM1.5G. The sphere is far smaller than the wavelength, and a value for a range is a mean over photon energy. The dip is the lowest clear local minimum from 390 to 750 nm, and its place is only rough.", "r²SCAN puts the filled d bands of Au too high, so any transitions from them begin too low, in a true metal by some tenths of an eV."], "caution": "Some of these results are doubtful; see the notes after them.", "values": {"unscreened_plasma_energy_of_free_electrons_eV": null, "polarisation_of_plasmon_and_onset": "none, as they are those of the mean ε", "lowest_plasmon_eV": null, "interband_onset_eV": 1.0, "reflectance_percent": {"450 nm": 38, "550 nm": 41, "633 nm": 45, "650 nm": 45}, "permittivity_at_633_nm": {"ε1": 12, "ε2": 16}, "dip_in_reflectance": {"wavelength_nm": 400, "reflectance_percent": 34}, "interband_ε2": {"0.5 eV": 0.0, "0.75 eV": 0.0, "1 eV": 0.95, "1.25 eV": 6.1, "1.5 eV": 10, "2 eV": 16, "3 eV": 8.1, "5 eV": 6.8}, "colour_CIELAB": {"L*": 71, "a*": -1, "b*": 4, "C*": 4}, "sunlight_absorbed_by_an_opaque_piece_percent": 58, "daylight_through_a_10_nm_film_percent": 29, "width_of_hyperbolic_range_eV": 0.0, "absorption_of_a_small_sphere_in_water_um2_per_um3": {"400 to 700 nm": 11, "700 to 1350 nm": 1.7}, "mean_interband_ε2_from_800_to_2500_nm": 3.2}, "structure": {"cell": {"a": 3.537, "c": 14.554}, "sites": [["Co", "2a", 0, 0, 0], ["Au", "2c", "1/3", "2/3", 0.25], ["Se", "4f", "1/3", "2/3", 0.0829]], "relaxed_in": "r²SCAN", "starting_structure": "a calculated one from the Alexandria database"}, "ground_state": {"method": "r²SCAN", "program": "dft", "energy_above_hull_meV_per_atom": 0, "magnetic_order": "none"}, "notes_on_the_results": {"notes": ["In this method it is a semimetal, whose few free carriers depend on how the Fermi level is smeared. Their plasma energy comes out about 0.4 eV (0.3 across c and 0.4 along c), which is too rough to count as a value, and the plasmon gets none either.", "Up to 8 eV, the mean ε₂ of the transitions between bands has local peaks of 17 at 1.9 eV and 18 at 4.1 eV. It first reaches 1 at 1.00 eV.", "At 633 nm, depending on the polarisation, it reflects 46% across c and 42% along c, a contrast of 3 points by the unrounded values.", "Between 0.5 and 5 eV, a small sphere of it in water absorbs with its most prominent peak at 2.80 eV, where its cross-section for each volume is 17 μm² per μm³ and ε is 2.6 + 11i for the polarisation that absorbs most. By 5 eV that cross-section has risen further, to 65. The sphere's plasmon needs ε₁ near −3.5 and a small ε₂.", "From 6.04 eV to 8 eV, the highest that is looked at, ε₁ is negative for one polarisation and positive for another, and that is the widest of several such stretches. But to count as hyperbolic it has to be larger in size than ε₂ in both, and no such range is 0.05 eV wide. Within that stretch it comes nearest at 7.31 eV, where ε is 2.1 + 3.7i across c and −2.9 + 5.2i along c.", "The remaining notes are on the crystal's structure and ground state.", "The ground state's bands, in r²SCAN, touch or overlap only slightly, and that functional can close a real gap.", "Spin–orbit coupling takes the ground state's density of states at the Fermi level from 0.06 to 0.10 per eV per atom."]}, "run_times": {"this_property": ["r²SCAN single point with independent-particle optics (8 atoms, 432 k-points, 124 bands, k·p interpolation between the k-points): 59 s on 4 vCPUs (Intel Xeon)."]}}